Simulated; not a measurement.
{"fragment": "AlH2I", "formula": "AlH2I", "face": "CoAl(110)", "about": "Part of a network of reactions for the thermal atomic layer deposition of CoAl on itself. The slab was cut from the crystal at rev-vdW-DF2's lattice (a = 2.839 Å), and is 6.2 Å thick, with its lowest 50% of atoms held and Al and Co outermost. It's the face that NiAl and RhAl have lowest in rev-vdW-DF2, and its surface energy is 5% above that of CoAl's own lowest, (210), at the middle of the film's range of chemical potentials. In rev-vdW-DF2's tests of this slab with Cl, CO and an adatom, a finer k-mesh than the energies' moved an energy of adsorption by up to 0.02 eV (0.8%), a wider cell (where the site was the same) by 0.006 eV (0.3%), and more held layers by 0.04 eV (1.9%), where the percentages are of those energies' mean size. The clean slab has no moment in rev-vdW-DF2, but r²SCAN+rVV10 has a magnetic state that is 41 meV an atom lower, which isn't used.", "method": "Plane-wave PAW DFT. rev-vdW-DF2 made the structures and vibrations, from starts that learned potentials proposed, and r²SCAN+rVV10, optB88-vdW and RPBE are single points on those structures. optB88-vdW is close kin to rev-vdW-DF2, so their agreement shows little, and RPBE has no dispersion, so it binds large fragments too weakly. A star marks what is adsorbed. Each fragment is alone in its cell on a clean face, where a film that grows is crowded and rough. Energies are electronic, with no zero-point energy unless they say so. The slab is Al32Co32, with its lowest 32 atoms held, in a cell of 0.91 nm² by 22.5 Å, with a dipole correction. Its k-mesh is 2×2 shifted for structures and 3×3 shifted for energies, which are extrapolated from a Gaussian smearing of 0.2 eV. Each energy had a search for lower electronic states. rev-vdW-DF2's also tested for a magnet, and the other methods have spin only where it found one. Free molecules and solids were relaxed in rev-vdW-DF2 too, in cells and meshes of their own, and each method has one cutoff for them and the slab. Atoms count as bonded within 1.22 times the sum of their covalent radii plus 0.1 Å, and hollows of different stacking aren't told apart. Wavenumbers are with the slab held still, so by the reduced mass the stretch of a bond to one of its atoms is too low, by up to about half where that atom is much the lighter.", "search": "The learned potential PET-MAD relaxed 40 starts, which were made by docking it at random sites. It then tried 16 changes to the lowest. Another learned potential relaxed 96 more starts. DFT relaxed 2 of the proposed structures.", "known_errors": ["Against 9 binding energies of H, O and small molecules on Ru, Rh and Ir, derived from measurements, the mean absolute error was 0.33 eV (29% of the mean size) in rev-vdW-DF2, 0.49 (43%) in r²SCAN+rVV10, 0.33 (29%) in optB88-vdW and 0.29 (25%) in RPBE. In rev-vdW-DF2, all of them were too strong. RPBE's error is mostly that of NH₃ and two alkanes, which it binds too weakly or not at all. In rev-vdW-DF2, 7 differences between them of over 0.2 eV (0.61 on average) were 25% off, and 100% had the right sign. So rev-vdW-DF2 missed our pass mark (0.2 eV and 25%, with differences under 50% off and 85% right in sign). Trends between faces are barely tested. No measured case had a halogen, a precursor or a large ligand, or was on Mo or a compound.", "In all 26 whole reactions that were checked against tabulated enthalpies (of metal halides, carbonyls and RuO₄), all four methods put the way from the gaseous precursor to the film too far uphill, by a mean 1.6 to 1.9 eV a molecule (47% to 57% of the mean size). Their spread doesn't show this error, and how it's shared among the steps is unknown.", "A random 75 early fragments were searched again, about three times as hard and from another seed. In rev-vdW-DF2 that found a state over 0.1 eV lower (3% of a mean formation energy) in 6 of them, by at most 0.8 eV. The larger ones among them had had about 50 to 65 starts on PET-MAD, where later ones have 112."], "first_starts_that_became_something_else_on_PET-MAD": {"AlH2* + I*": 9, "AlHI* + H*": 9, "Al* + 2 H* + I*": 8, "AlH* + H* + I*": 5, "others": 1}, "adsorption_energy_eV": {"reaction": "AlH2I(g) → AlH2I*", "rev-vdW-DF2": -3.62, "r²SCAN+rVV10": -4.14, "optB88-vdW": -3.43, "RPBE": -2.99, "range": "1.15 eV, 32% of their mean size (0.71 eV without RPBE)", "signs": "agree"}, "formation_energy_eV": {"reaction": "Al(solid) + HI(g) + 0.5 H2(g) → AlH2I*", "rev-vdW-DF2": -3.68, "r²SCAN+rVV10": -4.13, "optB88-vdW": -3.68, "RPBE": -3.1, "range": "1.03 eV, 28% of their mean size (0.45 eV without RPBE)", "signs": "agree"}, "desorption": {"about": "Whole, by detailed balance with an ideal gas, assuming that every collision sticks with no barrier, on 15 sites a nm². It may react sooner. The adsorbate's atoms vibrate harmonically on a rigid slab, with imaginary modes and those under 50 cm⁻¹ raised to that, which understates the entropy of what is loosely bound.", "°C": [200, 300, 400], "rev-vdW-DF2_zero_point_change_on_adsorbing_eV": -0.0, "free_energy_of_adsorption_at_10_Pa_eV": {"rev-vdW-DF2": [-2.39, -2.14, -1.89], "r²SCAN+rVV10": [-2.9, -2.66, -2.41], "optB88-vdW": [-2.2, -1.95, -1.71], "RPBE": [-1.75, -1.5, -1.26]}, "log10_rate_constant_per_s": {"rev-vdW-DF2": [-21.6, -15.0, -10.4], "r²SCAN+rVV10": [-27.1, -19.6, -14.3], "optB88-vdW": [-19.6, -13.4, -9.1], "RPBE": [-14.9, -9.5, -5.7], "range": [12.2, 10.1, 8.6], "range_without_RPBE": [7.5, 6.2, 5.2]}}, "in_rev-vdW-DF2": {"bonded": "Al to 2 Al and 2 Co; H to 1 Co (×2)", "bonds_to_the_slab_Å": {"Al1–Co(s)": [2.32, 2.32], "Al1–Al(s)": [2.79, 2.8], "H2–Co(s)": [1.53], "H3–Co(s)": [1.53]}, "own_bonds_Å": {"Al1–H2": 2.03, "Al1–H3": 2.02, "Al1–I4": 2.47}, "bader_charge_e": 0.34, "bader_charges_e": {"Al1": 1.71, "H2": -0.34, "H3": -0.34, "I4": -0.69}, "work_function_eV": {"clean": 5.0, "with_it": 5.04}, "d_band_centre_of_the_bonded_atoms_when_clean_eV": -0.72, "largest_move_of_a_slab_atom_Å": 0.14, "wavenumbers_cm-1": "18 27 108 144 201 211 232 431 442 473 1771 1775", "structure_Å": "Al1 0.00 0.00 1.75; H2 -1.17 -1.61 1.36; H3 1.12 1.64 1.37; I4 -0.01 0.00 4.23; Al(s) -1.71 1.21 -0.10; Al(s) 1.70 -1.20 -0.10; Co(s) 0.83 1.18 -0.07; Co(s) -0.84 -1.17 -0.07"}, "doubts": ["Some of these results are doubtful; see the notes after them."], "notes_on_the_results": {"doubts": ["In DFT 1 of its 2 starts didn't stay whole, and the lowest of those became AlHI* + H*, so this minimum may be a high and short-lived one, whose energy is no guide to how strongly the face binds it."]}, "run_times": ["a search for a fragment's poses with the learned potential PET-MAD (68 atoms): 162 s on 16 vCPUs (AMD EPYC).", "relaxations with a learned potential, and not DFT (68 atoms): 17 s on one shared H100.", "rev-vdW-DF2 relaxation of a slab, 3 runs (64 to 68 atoms): 17 to 92 s each on 16 vCPUs (AMD EPYC).", "rev-vdW-DF2 single point on a slab, with a search for lower electronic states, 3 runs (64 to 68 atoms): 11 to 241 s each on 16 vCPUs (AMD EPYC).", "r²SCAN+rVV10 single point on a slab, with a search for lower electronic states, 2 runs (64 to 68 atoms): 62 to 106 s each on 16 vCPUs (AMD EPYC).", "optB88-vdW single point on a slab, with a search for lower electronic states, 2 runs (64 to 68 atoms): 23 to 55 s each on 16 vCPUs (AMD EPYC).", "RPBE single point on a slab, with a search for lower electronic states, 2 runs (64 to 68 atoms): 15 to 33 s each on 16 vCPUs (AMD EPYC).", "rev-vdW-DF2 force constants of an adsorbate by finite differences in the DFT code (68 atoms): 265 s on 16 vCPUs (AMD EPYC)."]}